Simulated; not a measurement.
{"formula": "Cd12Ge17B8O58", "space_group": "P-4", "property": "the gap in a hybrid made for molecules, with unscreened exchange at long range", "method": {"name": "a long-range corrected hybrid, starting from the crystal as relaxed in r²SCAN", "program": "dft", "settings": {"hybrid": "LC-wPBE"}, "run_in": "LC-ωPBE", "as_run": ["The DFT code calculated the crystal as relaxed in r²SCAN, with no atom moved, in LC-ωPBE, which has no exact exchange at short range and 100% at long range, on PBE."], "in_general": "CAM-B3LYP (Yanai et al., 2004) and LC-ωPBE (Vydrov and Scuseria, 2006) lack a crystal's screening. Spin–orbit coupling and zero-point motion are left out. Allowing for those, in our tests CAM-B3LYP's gaps were 1 to 3 eV too wide in semiconductors and main-group oxides, and LC-ωPBE's 4 to 5, reaching 5 and 7 with partly filled d shells. CAM-B3LYP was within about 1 eV in alkali halides and alkaline-earth fluorides. The DFT code gives the levels and the moments. Our own scripts find the band edges, taking levels between the k-mesh's points from a like hybrid of shorter range."}, "notes": ["The DFT code calculated the crystal as relaxed in r²SCAN, with no atom moved, in LC-ωPBE, which has no exact exchange at short range and 100% at long range, on PBE."], "structure": {"cell": {"a": 14.967, "c": 4.707}, "sites": [["Cd", "4h", 0.0108, 0.3244, 0.4862], ["Cd", "4h", 0.1067, 0.8536, 0.4889], ["Cd", "4h", 0.2459, 0.6387, 0.4981], ["Ge", "1a", 0, 0, 0], ["Ge", "4h", 0.1042, 0.514, 0.9999], ["Ge", "4h", 0.1916, 0.2832, 0.0001], ["Ge", "4h", 0.2166, 0.4228, 0.4982], ["Ge", "4h", 0.3553, 0.463, 0.9926], ["B", "4h", 0.0272, 0.185, 0.9605], ["B", "4h", 0.1185, 0.708, 0.9735], ["O", "2g", 0, 0.5, 0.1769], ["O", "4h", 0.0219, 0.0952, 0.7983], ["O", "4h", 0.0343, 0.1784, 0.2562], ["O", "4h", 0.0506, 0.7666, 0.848], ["O", "4h", 0.1019, 0.6183, 0.8302], ["O", "4h", 0.1066, 0.2278, 0.8145], ["O", "4h", 0.1128, 0.433, 0.731], ["O", "4h", 0.1216, 0.7068, 0.273], ["O", "4h", 0.1429, 0.3493, 0.2668], ["O", "4h", 0.1859, 0.52, 0.2682], ["O", "4h", 0.2053, 0.7382, 0.835], ["O", "4h", 0.2568, 0.3291, 0.7271], ["O", "4h", 0.2813, 0.5033, 0.7277], ["O", "4h", 0.3127, 0.3943, 0.2622], ["O", "4h", 0.3993, 0.5585, 0.1639]], "relaxed_in": "r²SCAN", "starting_structure": "a measured one from the Crystallography Open Database"}, "values": {"band_gap_by_LC-ωPBE_in_eV": 9.38}, "notes_on_the_results": {"notes": ["Band gap (LC-ωPBE): 9.38 eV, indirect, from R to Γ. The least direct gap is 9.62 eV, at Γ. r²SCAN's own gap is 2.70 eV, and its least direct gap is 2.89 eV."]}, "run_times": {"this_calculation": ["LC-ωPBE single point (95 atoms, 4 k-points): 6.0 min on 32 vCPUs (AMD EPYC).", "The DFT code, double-range-separated hybrid single point with band energies (95 atoms, 4 k-points, bands at 4 k-points): 8.7 min on 32 vCPUs (AMD EPYC).", "Together these used 7.8 vCPU-hours."]}}